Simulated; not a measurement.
{"formula": "TlCeMgS3", "space_group": "Pnma", "property": "relaxed structure and formation energy", "method": {"name": "r²SCAN+rVV10", "program": "our DFT code", "known_error": "On compounds with a large volume per atom in our tests, it missed measured formation enthalpies by 0.06 eV per atom and volumes by 1.7% on average. Its competing phases and elements may have used any of our builds. Put on one zero, their energies agreed within 0.13 meV per atom in nine of ten, but about one magnetic run in fifty ended in another state."}, "notes": ["A learned potential took the relaxation's first steps, and DFT finished it. No distortion of lower symmetry was looked for, except any that an order of spins or orbitals brings, so the crystal may be unstable against one.", "The values with spin–orbit coupling rest on a further run, with no atom moved and the spins started along c. All the others leave it out. In our tests on six compounds, our DFT code and VASP differed by 0.01 eV per atom on average in the coupling's effect on the formation energy.", "The hull is built from a list of measured and predicted phases of these elements, in the same method. Most of those were relaxed by a learned potential and then loosely by DFT, which in a few left the potential's cell as it was.", "Without spin–orbit coupling, which lowers free atoms of Tl, Pb, Bi and Po, the cohesive energy is too high.", "A label such as S1 counts that element's sites, in the structure's order.", "Our list of phases has no other structure of this formula, so none was compared.", "r²SCAN leaves the 4f electron of trivalent Ce at the Fermi level, which can make an insulator a metal. A partly filled 4f shell has several states in r²SCAN, and a calculation can end in one that is up to 0.1 eV per atom above the lowest.", "r²SCAN+rVV10 can choose the wrong magnetic order, or give one to a crystal that really has none.", "The moment on Ce is the spin alone, without the orbital moment, which opposes the spin and is usually larger."], "caution": "Some of these results are doubtful; see the notes after them.", "structure": {"cell": {"a": 11.53, "b": 4.288, "c": 11.975}, "sites": [["Tl", "4c", 0.1578, 0.25, 0.0115], ["Ce", "4c", 0.012, 0.25, 0.6698], ["Mg", "4c", 0.2498, 0.25, 0.298], ["S", "4c", 0.108, 0.25, 0.4451], ["S", "4c", 0.2788, 0.25, 0.7036], ["S", "4c", 0.456, 0.25, 0.3276]], "relaxed_in": "r²SCAN+rVV10", "before_relaxation": {"source": "a calculated one from the Open Quantum Materials Database", "space_group": "Pnma", "cell": {"a": 11.628, "b": 4.33, "c": 12.152}, "sites": [["Tl", "4c", 0.1567, 0.25, 0.0098], ["Ce", "4c", 0.0183, 0.25, 0.6683], ["Mg", "4c", 0.2481, 0.25, 0.2971], ["S", "4c", 0.1077, 0.25, 0.4433], ["S", "4c", 0.278, 0.25, 0.7029], ["S", "4c", 0.454, 0.25, 0.3272]]}}, "values": {"formation_energy_eV_per_atom": -1.629, "energy_above_hull_meV_per_atom": 56, "cohesive_energy_eV_per_atom": 4.59, "band_gap_eV": 0.89, "gap_is_direct": true, "least_direct_gap_eV": 0.89, "density_g_per_cm3": 5.22, "volume_Å3_per_atom": 24.67, "magnetic_order": "ferromagnetic", "kind_of_order_is_decided_in_this_method": false, "net_moment_μB_per_formula_unit": 1.0, "formation_energy_with_spin_orbit_eV_per_atom": -1.601, "band_gap_with_spin_orbit_eV": 0.83, "dimensions_of_bonding": 3, "is_polar": false, "nearest_neighbours_Å": {"Mg–S": 2.4, "Ce–S": 2.88, "Tl–S": 3.02}, "neighbours": {"Tl": "7 S at 3.02 to 3.54 Å and 3 Mg (2 at 3.50 and 1 at 3.59 Å) [1 more S at 3.94 Å]", "Ce": "7 S at 2.88 to 3.10 Å", "Mg": "4 S (2 at 2.40 and 2 at 2.45 Å) and 3 Tl (2 at 3.50 and 1 at 3.59 Å) [MgS₄ tetrahedron, angles 102 to 124°]", "S1": "1 Mg at 2.40 Å, 3 Ce (2 at 2.90 and 1 at 2.91 Å) and 2 Tl at 3.54 Å", "S2": "2 Mg at 2.45 Å (122° apart), 2 Ce at 3.09 and 3.10 Å and 2 Tl at 3.23 Å", "S3": "1 Mg at 2.40 Å, 2 Ce at 2.88 Å and 3 Tl (1 at 3.02 and 2 at 3.34 Å)"}, "shortest_distances_of_other_pairs_Å": {"Ce–Mg": 3.72}, "lowest_mixture_of_other_formulas": [{"formula": "TlCeS2", "space_group": "R-3m", "share_of_atoms": 0.667, "formation_energy_eV_per_atom": -1.677, "structure_is_by_analogy": true}, {"formula": "MgS", "space_group": "Fm-3m", "share_of_atoms": 0.333, "formation_energy_eV_per_atom": -1.699, "structure_is_from": "the Materials Project"}], "energy_above_that_mixture_meV_per_atom": 56}, "notes_on_the_results": {"notes": ["Another state ties with parallel spins, which are shown by convention.", "The lowest orders that were compared lie within 1 meV per magnetic atom of each other, so in this method the crystal would order only below about 10 K, if at all, unless other pairs of spins couple more strongly.", "Through its 7 S, Tl shares faces with 2 Tl, edges with 2 Tl, 6 Ce and 3 Mg, and corners with 4 Ce and 3 Mg. Through its 7 S, Ce shares edges with 6 Tl, 4 Ce and 4 Mg, and corners with 4 Tl, 2 Ce and 1 Mg. Through its 4 S, Mg shares edges with 3 Tl and 4 Ce, and corners with 3 Tl, 1 Ce and 2 Mg (Mg–S–Mg 122°).", "The formation energy is relative to hcp Tl, fcc Ce, hcp Mg and orthorhombic S₈.", "The magnetic order is undecided, since the lowest states are too close to rank with confidence.", "The gap depends on the order: in r²SCAN+rVV10 and on the same k-points, another state, with opposed spins and no net moment, has a gap that is 0.08 eV wider.", "The band gap is direct, at a point near k = (0, 0.35, 0). Both edges of the gap belong to the majority spin. The valence bands are as high at a point near k = (0.04, 0.43, 0.06), to within 0.01 eV. Here k is in the reciprocal axes of the conventional cell.", "Beside the open 4f shell of trivalent Ce, the gap in r²SCAN+rVV10 usually opens at the 4f levels, and one of this size was typically a third of HSE06's in our tests."]}, "run_times": {"relaxation_and_ground_state": ["The learned potential PET-MAD, first guess at the structure, which DFT may not use (24 atoms): 9 s on 4 vCPUs (Intel Xeon).", "Our DFT code, r²SCAN+rVV10 single point, 15 runs (spin-polarised): from 32 s (24 atoms, 24 k-points, light settings) to 17 min (24 atoms, 84 k-points) on 16 vCPUs, summing to 45 min.", "Our DFT code, r²SCAN+rVV10 relaxation, 4 runs (spin-polarised): from 2.0 min (24 atoms, 84 k-points, 2 steps) to 12 min (48 atoms, 48 k-points, 2 steps) on 16 vCPUs, summing to 25 min.", "Our DFT code, r²SCAN+rVV10 relaxation, 2 runs (24 atoms, spin-polarised): 22 min (84 k-points, 6 steps) and 24 min (96 k-points, 5 steps) on 32 vCPUs (AMD EPYC).", "Our DFT code, r²SCAN+rVV10 single point (24 atoms, 24 k-points, light settings): 13 s on 4 vCPUs (AMD EPYC).", "Our DFT code, r²SCAN+rVV10 single point (48 atoms, 3×3×3 k-mesh, spin-polarised, light settings): 26 s on 16 vCPUs (AMD EPYC).", "Our DFT code, r²SCAN+rVV10 single point, with its SCF unconverged (24 atoms, 24 k-points, spin-polarised, light settings): 2.1 min on 16 vCPUs (AMD EPYC).", "Our DFT code, r²SCAN+rVV10 relaxation, with its SCF unconverged (24 atoms, 96 k-points, spin-polarised): 15 min on 16 vCPUs (Intel Xeon).", "Our DFT code, r²SCAN+rVV10 relaxation (48 atoms, 48 k-points, spin-polarised, 2 steps): 4.2 min on 16 vCPUs (Intel Xeon).", "Our DFT code, r²SCAN+rVV10 single point with band energies, 3 runs (24 atoms, spin-polarised): from 84 s (24 k-points, bands at 23 k-points) to 4.7 min (96 k-points, bands at 79 k-points) on 16 vCPUs (Intel Xeon), summing to 9.4 min.", "Our DFT code, r²SCAN+rVV10+SOC single point with band energies (24 atoms, 24 k-points, bands at 23 k-points): 12 min on 16 vCPUs (Intel Xeon).", "Together these used 55 vCPU-hours."]}}